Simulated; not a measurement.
{"formula": "RhAuBi4", "space_group": "P4/mmm", "property": "electric field gradients and quadrupole couplings", "method": {"name": "r²SCAN+rVV10", "program": "dft", "known_error": "These runs use's own PAW data, which differ from the ground state's."}, "notes": ["Spin–orbit coupling is left out, which can move the gradients at and beside Au and Bi. In our tests it moved some heavy elements' by next to nothing, and Bi's in Bi₂Se₃ by over half."], "caution": "Some of these results are doubtful; see the notes after them.", "structure": {"cell": {"a": 4.793, "c": 6.881}, "sites": [["Rh", "1a", 0, 0, 0], ["Au", "1d", 0.5, 0.5, 0.5], ["Bi", "4i", 0, 0.5, 0.2361]], "relaxed_in": "r²SCAN+rVV10", "starting_structure": "a calculated one from the Alexandria database"}, "values": {"sites": {"Rh": {"Vzz_1e21_V_per_m2": -1.22, "asymmetry": 0.0}, "Au": {"Vzz_1e21_V_per_m2": -1.85, "asymmetry": 0.0, "isotope": "197Au", "quadrupole_coupling_size_MHz": 24.5, "highest_NQR_line_MHz": 12.3}, "Bi": {"Vzz_1e21_V_per_m2": 21.7, "asymmetry": 0.7, "Vzz_axis": "at right angles to c", "isotope": "209Bi", "quadrupole_coupling_size_MHz": 222, "highest_NQR_line_MHz": 35.5}}}, "ground_state": {"method": "r²SCAN+rVV10", "program": "dft", "energy_above_hull_meV_per_atom": 30, "magnetic_order": "none"}, "notes_on_the_results": {"notes": ["The gradients are for atoms at rest. Vzz is the tensor's principal value of largest size. A coupling is the size of eQVzz/h, for the isotope's tabulated quadrupole moment Q (Stone, IAEA, INDC(NDS)-0833, 2021, and for Bi arXiv:2503.19488).", "By Löwdin's projections in the DFT code, Bi's p orbital along the axis of Vzz holds 1.02 electrons, and the two across it 1.05 each on average. These counts move charge from anions to cations, so they compare only between sites with like neighbours, and to about 0.03 electron. In our tests an imbalance of under 0.2 electron followed the gradient poorly.", "The gradient at Au is less sure than the known error says. Those of linear gold(I) were 11 to 38% too small, and those of square-planar gold(III) up to 1.9 mm/s off, most of all where the measured one is near zero.", "At Rh and Au, a coarser mesh of k-points may change the gradient by up to a quarter, or by 0.04 × 10²¹ V/m² where it is small."]}, "run_times": {"this_property": ["r²SCAN+rVV10 single point with electric field gradients (6 atoms, 2,592 k-points): 76 s on 4 vCPUs (Intel Xeon).", "r²SCAN+rVV10 single point with electric field gradients on a coarser k-mesh as a check (6 atoms, 1,210 k-points): 44 s on 4 vCPUs (Intel Xeon).", "r²SCAN+rVV10 single point (6 atoms, 576 k-points): 17 s on 4 vCPUs (AMD EPYC).", "Together these used 9.1 vCPU-minutes."]}}